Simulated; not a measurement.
{"formula": "EuMnSbF", "space_group": "P4/nmm", "property": "band gap and magnetic moments under pressure", "method": {"name": "r²SCAN, from cells of slightly less and more volume with the shape and atoms relaxed, at 0 K", "program": "dft", "known_error": "In our tests of r²SCAN on nine mostly stiff crystals without moments, the gap's dE/d ln V was on average 1.0 eV from the measured one and its dE/dP 7 meV per GPa, though a soft crystal's error per GPa can be many times that, and those tests say nothing of a magnet's slopes."}, "notes": ["The remaining notes are on the crystal's structure and ground state.", "r²SCAN can make the volume of a compound of divalent Eu 5% too small.", "r²SCAN puts europium's filled 4f states too high, so the real gap may be much wider than r²SCAN's.", "With spin–orbit coupling a gap in r²SCAN is usually too narrow, so it needn't be nearer the real one than the gap without.", "r²SCAN can choose the wrong magnetic order, or give one to a crystal that really has none."], "caution": "Some of these results are doubtful; see the notes after them.", "structure": {"origin_choice": 2, "cell": {"a": 4.276, "c": 9.355}, "sites": [["Eu", "2c", 0.25, 0.25, 0.3578], ["Mn", "2a", 0.75, 0.25, 0], ["Sb", "2c", 0.25, 0.25, 0.818], ["F", "2b", 0.75, 0.25, 0.5]], "relaxed_in": "r²SCAN", "starting_structure": "a measured one from the Crystallography Open Database"}, "values": {"gap_slope_with_pressure_meV_per_GPa": -19.1, "gap_slope_with_log_volume_eV": 0.95, "least_direct_gap_slope_with_log_volume_eV": 0.9, "log_moment_slope_with_log_volume": 0.16, "hydrostatic_bulk_modulus_GPa": 49.9}, "ground_state": {"method": "r²SCAN", "program": "dft", "energy_above_hull_meV_per_atom": 0, "band_gap_eV": 0.16, "band_gap_with_spin_orbit_eV": 0.0, "magnetic_order": "antiferromagnetic", "kind_of_order_is_decided_in_this_method": false}, "notes_on_the_results": {"notes": ["With 1% less and more volume (steps of 0.01 in ln V), and the shape and atoms relaxed, in the same magnetic order, the pressure changes by +0.51 and −0.49 GPa, which is a bulk modulus of 49.9 GPa. Each 1% of volume changes a by 0.28% and c by 0.45%.", "The r²SCAN gap changes by −9 meV when squeezed and by +10 meV when stretched, so dE/d ln V is 0.95 eV and dE/dP is −19.1 meV per GPa.", "The least direct gap changes by −8 meV when squeezed and by +10 meV when stretched, so its dE/d ln V is 0.90 eV and its dE/dP is −18.0 meV per GPa.", "The integral of the spin density's size, which is 2.87 μB per atom, changes by −0.17% when squeezed and by +0.16% when stretched, so d ln m/d ln V is 0.16.", "Its elastic constants didn't settle whether the structure is mechanically stable, and these results are for it with its symmetry kept.", "A slope of under 1 eV in the volume is within the method's error, so even its sign is unsure.", "Spin–orbit coupling closes the gap in r²SCAN, so these values, which leave it out, may be far off.", "The remaining notes are on the crystal's structure and ground state.", "The magnetic order is undecided, since the lowest states are too close to rank with confidence.", "In its magnetic order, a distortion strains the crystal by up to 0.2%, which is averaged out in the structure that is given."]}, "run_times": {"this_property": ["r²SCAN relaxation in a fixed cell, 6 runs (8 atoms, 216 k-points, spin-polarised): from 14 s to 48 s (both of those: 1 step) on 16 vCPUs (AMD EPYC), summing to 2.9 min.", "r²SCAN single point with band energies, 3 runs (8 atoms, 216 k-points, bands at 153 k-points, spin-polarised): 27 to 30 s each on 16 vCPUs (AMD EPYC), summing to 84 s.", "Together these used 69 vCPU-minutes."]}}